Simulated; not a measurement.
{"film": "amorphous Ga–Zn oxide (Ga:Zn = 2:1)", "defect": "one H in an oxygen vacancy", "method": "Plane-wave PAW DFT in VASP 6.6.1, with the potentials In_d, Ga_d_GW, Zn, O and H, at 450 eV, in a periodic amorphous cell of about 72 metal atoms, made self-consistent at the one k-point (¼, ¼, ¼). Each run begins with a rough one in PBEsol, which in a charged cell gives a BRMIX warning, as it starts from neutral atoms. Every run is a single point at a structure that r²SCAN relaxed in our DFT code, in a cell that a learned potential had quenched. A defect's structure is a minimum from a search about one site. It needn't be the lowest there, nor its charge the stable one. The cell has one defect for about 100 O, and a uniform background cancels any charge. Its O are matched to the perfect film's by the least movement, which also names any vacant site, and a distance from the defect is from the nearest of that site and its H. r²SCAN and LAK are meta-GGAs, and HSE06 is a screened hybrid. A quadrupole coupling, as NMR sees it, is C_Q = eQV_zz/h, where V_zz is the largest principal value in size of the electric field gradient at the nucleus, with the atoms at rest and no spin. η is that tensor's asymmetry, from 0 to 1, and near 1 the sign of C_Q means little. Q is 2.85783 for ²H, −25.58 for ¹⁷O, 772 for ¹¹⁵In, 107 for ⁷¹Ga and 122 for ⁶⁷Zn, in mb (Pyykkö, Mol. Phys. 116, 1328, 2018), the last good to 8%. The cores are frozen, so their polarisation is left out. The atoms described are any H, any hydroxyl's O, the nearest metal to any H on metal and, where electrons are trapped, the nearby metal or pair of metals whose spheres gain most s electrons in r²SCAN. Beside an H, those must also match the metals that hold the electrons in our DFT code. If that leaves no O or no metal, the most changed one is added, which is that within 4 Å whose 1s level the defect moves most, up or down. In, Ga and Zn count as bonded to O within 2.65, 2.35 and 2.5 Å, and to H within 2.45, 2.2 and 2.25, and H to O within 1.3.", "film's_making": "The film is modelled by 8 cubic, periodic and stoichiometric cells of 168 atoms, with no surface and no hydrogen of their own. A learned potential cooled each from a melt, at 10 K/ps from 1,900 to 700 K, at no pressure. r²SCAN relaxed the cells to zero pressure, though a cube keeps a shear stress of about 1 GPa, and aged them: it put a vacancy (neutral, and +2) or a proton at each O, or a hydride beside each metal atom, relaxed, undid that and relaxed again, and kept any form that was over 0.04 eV lower with no O–O or metal–metal bond. A wider search can still find lower ones. A sputtered or ALD film isn't made so, and its structure may differ.", "known_errors": "Against PySCF's r²SCAN with all electrons in 11 small molecules, the gradients at In, Ga and Zn were on average 10 to 12% too small with the usual potentials, and 2 to 4% with semicore ones, which free the next s and p shells. With either they were about 4% too small at O, and 3% too large at H. In four cells of amorphous InGaZnO₄, semicore potentials raised In's by 10%, Ga's by 9% and Zn's by 4%. No value here is corrected for that. In five defects' cells with the usual potentials, a cutoff of 600 eV or four k-points moved an element's in r²SCAN by under 1% on average. No larger cell was tried, and no second code has repeated a film.", "lab_check": "Against seven measured couplings of Zn, Ga and O in crystalline oxides and hydroxides, r²SCAN's median miss was 20%, which misses our bar of 15%, LAK's 20% and HSE06's 18%. r²SCAN's were 20 to 26% too small at three Ga, 43% at the one Zn, and up to 17% too large at three O. With semicore potentials, which we tried afterwards, its median miss was 18%. We found none at In or H, or in a film.", "series": "Quadrupole couplings: single H atoms in oxygen vacancies in amorphous Ga–Zn oxide (Ga:Zn = 2:1)", "cell": {"name": "cell 6, site 79", "atoms_with_no_defect": "Ga48 Zn24 O96", "side_Å": 12.84, "film's_density_g/cm³": 5.08}, "charge": "−1", "hydrogen_is": "H on metal", "metals_about_the_vacant_site_in_the_perfect_film": "Ga3", "atoms_within_4_Å_of_the_defect_or_described_below,_by_their_numbers_in_this_cell,_xyz_in_Å": "the vacant site: -0.22 1.17 0.42; H 167: 0.00 0.00 0.00; Ga 40: 1.52 -0.11 -0.02; Ga 24: -0.23 2.73 0.19; Ga 35: -1.12 1.04 1.89; O 157: 1.52 2.69 -0.56; O 120: -1.91 -0.82 -1.45; O 128: 0.33 0.37 2.84; O 90: 2.07 -1.84 -0.39; O 105: 2.24 0.31 -1.78; O 135: -2.45 -0.27 1.69; O 121: 2.66 0.42 1.31; O 79: -1.21 3.61 -1.16; O 101: -0.13 4.19 1.45; Zn 49: -3.20 -0.24 -0.14; O 136: -3.46 1.76 -0.19; Ga 6: -1.53 -2.58 -1.66; O 156: -0.58 -3.37 -0.35; Ga 20: 1.61 1.60 3.36; O 160: -1.80 2.29 3.33; Zn 68: -1.91 0.18 -3.09; Ga 32: 2.25 2.10 -2.19; Ga 8: -2.86 2.91 -1.54; Ga 42: 2.76 -1.48 -2.02; Ga 38: -1.57 4.00 2.58; Zn 53: 1.32 -3.58 -0.11", "about_this_form": ["Its H is bonded as at charge +1, and metals nearby trap the two further electrons. Except in Ga-rich films with no In, such forms nearly always lie over their site's form at +1 in HSE06, even with the Fermi level at the conduction edge."], "nuclei": [{"nucleus": "²H of atom 167", "is": "an H on metal", "neighbours_(and_how_many_O_each_metal_has)": "Ga at 1.52 Å (3 O); nearest O at 2.54 and 2.80 Å", "C_Q_MHz": {"r²SCAN": 0.085, "LAK": 0.089, "HSE06": 0.085}, "η": {"r²SCAN": 0.03, "LAK": 0.02, "HSE06": 0.03}}, {"nucleus": "¹⁷O of atom 90", "is": "the most changed O within 4 Å", "neighbours_(and_how_many_O_each_metal_has)": "Ga at 1.80 Å (4 O), Ga at 1.85 Å (3 O), Zn at 1.92 Å (4 O)", "from_the_defect_Å": 2.8, "in_the_perfect_film": "Ga at 1.83 Å (4 O), Ga at 1.85 Å (4 O), Zn at 1.96 Å (4 O)", "moved_from_there_Å": 0.61, "in_the_perfect_film_in_r²SCAN": {"C_Q_MHz": 5.27, "η": 0.76}, "C_Q_MHz": {"r²SCAN": 4.06, "LAK": 3.7, "HSE06": 4.28}, "η": {"r²SCAN": 0.34, "LAK": 0.4, "HSE06": 0.32}}, {"nucleus": "⁷¹Ga of atom 40", "is": "the nearest metal to an H on metal", "neighbours": "O at 1.83, 1.85 and 1.95 Å; H at 1.52 Å; nearest metal Ga at 2.72 Å", "from_the_defect_Å": 1.52, "in_the_perfect_film": "O at 1.83, 1.85, 1.90 and 1.93 Å; nearest metal Ga at 2.77 Å", "moved_from_there_Å": 0.36, "in_the_perfect_film_in_r²SCAN": {"C_Q_MHz": 19.5, "η": 0.56}, "C_Q_MHz": {"r²SCAN": -34.1, "LAK": -34.1, "HSE06": -34.7}, "η": {"r²SCAN": 0.8, "LAK": 0.81, "HSE06": 0.8}}, {"nucleus": "⁷¹Ga of atom 24", "is": "a metal with a share of the trapped electrons", "neighbours": "O at 1.89, 1.91 and 1.92 Å; nearest metal Ga at 2.55 Å", "from_the_defect_Å": 1.58, "in_the_perfect_film": "O at 1.81, 1.81, 1.86 and 1.87 Å; nearest metal Ga at 3.05 Å", "moved_from_there_Å": 0.44, "s_electrons_gained_in_r²SCAN": 0.09, "in_the_perfect_film_in_r²SCAN": {"C_Q_MHz": -14.9, "η": 0.4}, "C_Q_MHz": {"r²SCAN": -20.7, "LAK": -22.4, "HSE06": -21.7}, "η": {"r²SCAN": 0.41, "LAK": 0.39, "HSE06": 0.41}}, {"nucleus": "⁷¹Ga of atom 35", "is": "a metal with a share of the trapped electrons", "neighbours": "O at 1.86, 1.88 and 2.03 Å; nearest metal Ga at 2.55 Å", "from_the_defect_Å": 1.73, "in_the_perfect_film": "O at 1.82, 1.82, 1.90 and 1.94 Å; nearest metal Zn at 3.16 Å", "moved_from_there_Å": 0.38, "s_electrons_gained_in_r²SCAN": 0.09, "in_the_perfect_film_in_r²SCAN": {"C_Q_MHz": -21.5, "η": 0.58}, "C_Q_MHz": {"r²SCAN": 23.3, "LAK": 24.4, "HSE06": 24.2}, "η": {"r²SCAN": 0.49, "LAK": 0.56, "HSE06": 0.5}}], "other_atoms_within_4_Å": {"columns": "the atom (and its neighbours), its distance from the defect in Å, C_Q in MHz in the perfect film in r²SCAN, the same here in r²SCAN, LAK and HSE06, and η here in r²SCAN", "rows": ["O 157 (Ga2Zn) 2.51 4.33 5.21 4.92 5.36 0.93", "O 120 (GaZn2) 2.54 5.09 5.53 5.23 5.63 0.47", "O 128 (Ga2Zn) 2.61 5.51 5.66 5.37 5.79 0.17", "O 105 (Ga3) 2.88 5.56 5.38 4.98 5.58 0.72", "O 135 (Ga2Zn) 2.95 5.30 5.60 -5.27 5.76 0.98", "O 121 (Ga2Zn) 2.99 3.60 4.57 4.33 4.72 0.61", "O 79 (Ga2Zn) 3.07 4.34 4.59 4.27 4.73 0.09", "O 101 (Ga3) 3.19 5.86 5.51 5.13 5.69 0.42", "Zn 49 (4 O) 3.22 12.1 11.4 11.6 11.8 0.43", "O 136 (Ga2Zn) 3.35 4.98 5.44 5.13 5.61 0.10", "Ga 6 (4 O) 3.43 20.8 19.9 20.0 20.9 0.89", "O 156 (GaZn2) 3.44 5.71 5.65 5.21 5.83 0.62", "Ga 20 (4 O) 3.49 29.9 30.6 30.7 31.7 0.55", "O 160 (Ga4, was Ga3) 3.50 5.14 3.13 3.02 3.19 0.40", "Zn 68 (4 O) 3.64 -15.9 -15.6 -15.6 -16.0 0.36", "Ga 32 (4 O) 3.70 18.6 19.9 19.8 20.3 0.39", "Ga 8 (4 O) 3.73 -11.4 -12.8 -12.7 -13.2 0.53", "Ga 42 (4 O) 3.73 24.1 26.9 26.9 27.5 0.79", "Ga 38 (4 O) 3.81 6.7 -6.3 -6.4 -6.5 0.19", "Zn 53 (4 O) 3.82 -14.9 -8.8 -8.9 -9.3 0.38"]}, "run_times": ["r²SCAN ground state, with core levels and field gradients, in VASP, 2 runs (168 atoms): 411 to 468 s each on 16 vCPUs (Intel Xeon).", "LAK ground state, with core levels and field gradients, in VASP (168 atoms): 545 s on 16 vCPUs (Intel Xeon).", "HSE06 ground state, with core levels and field gradients, in VASP (168 atoms): 2,988 s on 16 vCPUs (AMD EPYC)."]}